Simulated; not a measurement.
{"formula": "AgCu2TaSe4", "space_group": "P-42m", "property": "surface energy and band edges", "of": {"face": "(1 0 1)", "termination": "half a plane of AgCuSe2, with Se at 1.90 Å beneath it as cut"}, "method": {"name": "r²SCAN+rVV10 on a slab, with HSE06 for the band edges that are marked so", "program": "dft", "known_error": "In our tests on ten faces, ionisation energies were on average 0.4 eV off in HSE06 and 0.8 in r²SCAN, and up to 1.1 and 1.7 too low (MgO), and seven faces' affinities 0.3 and 0.4 eV off on average, and up to 0.9 and 1.2; the surface energy is untested."}, "notes": ["The cut leaves half of one plane on each side, and a face that ends in a whole plane can have very different values.", "The cut breaks 4.3 Ag–Se (2.63 Å) and 4.3 Cu–Se (2.42 Å) bonds per nm², besides 2.1 Ag–Ta (3.03 Å) and 2.1 Cu–Ta (2.83 Å) contacts, for the two new faces together.", "The slab is bare and stoichiometric. A learned potential (PET-OMat) chose its cut and starting positions, from which r²SCAN+rVV10 relaxed it, with its middle held. A reconstruction may have been missed.", "The values leave out spin–orbit coupling.", "The remaining notes are on the crystal's structure and ground state.", "r²SCAN+rVV10 puts Cu's and Ag's filled d levels too high, so such a compound's gap is typically 0.6 to 1.1 eV too narrow, and can close."], "caution": "Some of these results are doubtful; see the notes after them.", "structure": {"cell": {"a": 5.651, "c": 6.056}, "sites": [["Ag", "1a", 0, 0, 0], ["Cu", "2f", 0.5, 0, 0.5], ["Ta", "1c", 0, 0, 0.5], ["Se", "4n", 0.2555, 0.2555, 0.2748]], "relaxed_in": "r²SCAN+rVV10", "starting_structure": "a calculated one, made by putting other elements into a structure from the Materials Project or the Crystallography Open Database and relaxing it with the learned potential PET-OMat", "slab": {"atoms": 80, "thickness_A": 20.7, "surface_cell": {"a": 8.28, "b": 11.3, "gamma": 90.0}}}, "values": {"surface_energy_J_per_m2": 0.62, "ionisation_energy_eV": 5.29, "electron_affinity_eV": 3.61, "ionisation_energy_hse06_eV": 5.7, "electron_affinity_hse06_eV": 3.38, "gap_at_face_eV": 1.68, "tensile_surface_stress_averaged_over_directions_N_per_m": 0.0, "outer_atoms_move_out_from_slab_middle_A": {"Se": -0.04, "Cu": -0.31, "Ag": -1.93}}, "ground_state": {"method": "r²SCAN+rVV10", "program": "dft", "energy_above_hull_meV_per_atom": 0, "magnetic_order": "none"}, "notes_on_the_results": {"notes": ["Relaxing forms new Ag–Se bonds of 2.69 Å in place of severed ones.", "It moves Ag atoms by up to 2.5 Å, so the values are of a face that has rearranged, and may no longer end as it was cut."]}, "run_times": {"this_property": ["The learned potential PET-OMat, first guess at the structure, which DFT may not use (8 atoms): 8 s on 4 vCPUs (AMD EPYC).", "The learned potential PET-OMat, screening and relaxations of candidate slabs, 3 runs (at most 128 atoms): from 45 s (1 face) to 6.0 min (12 faces) on 16 vCPUs, summing to 7.7 min.", "r²SCAN+rVV10 relaxation in a fixed cell, 6 runs (cell with vacuum): from 29 s (48 atoms, 4 k-points, 6 steps) to 1.8 min (48 atoms, 4 k-points, 13 steps) on 16 vCPUs (AMD EPYC), summing to 5.5 min.", "r²SCAN+rVV10 single point, 8 runs (cell with vacuum): from 14 s (48 atoms, 4 k-points) to 71 s (80 atoms, 6 k-points) on 16 vCPUs (AMD EPYC), summing to 4.1 min.", "r²SCAN+rVV10 single point, 4 runs: from 15 s (16 atoms, 36 k-points) to 36 s (48 atoms, 4 k-points, cell with vacuum) on 4 vCPUs (AMD EPYC), summing to 88 s.", "r²SCAN+rVV10 single point with band energies, 3 runs (cell with vacuum): from 62 s (64 atoms, 9 k-points, bands at 10 k-points) to 2.4 min (80 atoms, 6 k-points, bands at 14 k-points) on 16 vCPUs (AMD EPYC), summing to 4.6 min.", "r²SCAN+rVV10 single point with band energies, 2 runs (8 atoms, bands at 1 k-point): 6 s (32 k-points) and 8 s (54 k-points) on 4 vCPUs (AMD EPYC).", "HSE06 single point with band energies (8 atoms, 54 k-points, bands at 8 k-points): 18 s on 16 vCPUs (AMD EPYC).", "HSE06 single point, 3 runs (48 atoms, 4 k-points, cell with vacuum): 1.8 to 3.3 min each on 16 vCPUs (AMD EPYC), summing to 7.1 min.", "Together these used 7.9 vCPU-hours.", "These runs were for 3 cuts of its faces together."]}}